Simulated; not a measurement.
{"title": "PH₃(g) + Cl* → PH₂* + HCl(g), at a surface Ge atom on Cl-covered Ge(001)-2×1", "sort": "exchange with a surface group", "process": "epitaxy on Ge from the vapour, or its doping, pretreatment or contamination", "equation": "PH₃(g) + Cl* → PH₂* + HCl(g)", "surface": "Cl-covered Ge(001)-2×1: rows of dimers, eight to a cell. Each dangling bond bears Cl. The site is a surface Ge atom. In the equation, * marks a group on the surface.", "molecules": ["phosphine"], "series": [{"series": "exchange with a surface group, as the reaction changes (crystal: Ge; face: (001)-2×1; cover of the other sites: Cl; at a surface Ge atom)", "what_changes": "the reaction", "here": "PH₃(g) + Cl* → PH₂* + HCl(g)"}, {"series": "exchange with a surface group, as the crystal changes (reaction: PH₃(g) + Cl* → PH₂* + HCl(g); face: (001)-2×1; cover of the other sites: Cl)", "what_changes": "the crystal", "here": "Ge, at a surface Ge atom"}, {"series": "exchange with a surface group, as the face changes (reaction: PH₃(g) + Cl* → PH₂* + HCl(g); crystal: Ge; cover of the other sites: Cl; at a surface Ge atom)", "what_changes": "the face", "here": "(001)-2×1"}, {"series": "exchange with a surface group, as the site's atoms change (reaction: PH₃(g) + Cl* → PH₂* + HCl(g); crystal: Ge; face: (001)-2×1; cover of the other sites: Cl)", "what_changes": "the site's atoms", "here": "at a surface Ge atom"}], "method": {"slab": "The slab has 7 atomic layers, and was built at the bulk's r²SCAN+rVV10 lattice constants. Its lowest two layers are held, as is the underside's ending of H. The top's reconstruction and cover were chosen, and weren't tested against others. For this record DFT relaxed all but the 64 held atoms of the slab's 160 (Ge₁₁₂H₃₂Cl₁₆), in a periodic cell of 16.00 by 16.00 Å at 90° (2.56 nm²) that is 27.5 Å high.", "dft": "Plane-wave PAW DFT in our DFT code, with a cutoff of 510 eV (around which the plane waves fade out), the single k-point (0.25, 0.25), Gaussian smearing of 0.02 eV and a dipole correction. Each gas is one molecule in a box, at the same cutoff. Structures were converged on r²SCAN+rVV10's own forces, to 0.03 eV/Å unless a doubt says otherwise, by our optimiser, in which a learned potential only chooses the next point. Each energy is then a single point with a search for lower electronic states, magnetic ones included. The values in HSE06-D3(BJ), rev-vdW-DF2, RPBE and ωB97M-V are such single points on r²SCAN+rVV10's structures, and not those methods' own minima or saddles. RPBE has no dispersion term, so can put a state that dispersion binds, as it does a large adsorbed molecule, far too high.", "search": "Paths were searched with the potential PET-MAD (PET-MAD-S 1.6, learned from r²SCAN without spin), with D3(BJ) added. From 1 choice of reacting atoms it relaxed 112 poses with the bonds half made, tried to climb from 16 of them to saddles, and drove the bonds from 10 other starts, and found 25 paths, repeats included. 2 of the lowest paths were then tried in DFT. The record gives one that runs downhill from the gas if there is one, and otherwise the lowest, preferring those without side reactions. Each saddle has a negative curvature in DFT, and was followed down on both sides. A lower path, or another reaction altogether, may exist. Any barrier between the gas and the path's start wasn't searched for in DFT.", "clusters": "A value “on a cluster” is the slab's in ωB97M-V, plus the named method's less ωB97M-V's on H12ClGe4P, which is cut from each structure around the reacting atoms, with H on its 9 cut bonds. A gas is its own cluster. Those runs are our DFT code's, all-electron and scalar-relativistic, with the functionals in x2c-TZVPPall with added diffuse functions, and with no counterpoise correction. CCSD(T) is on restricted Hartree–Fock orbitals, with a frozen core and frozen natural orbitals, in x2c-TZVPPall, and MP2 adds the step to x2c-QZVPPall with diffuse functions, without extrapolating. Whatever the cluster leaves out, such as most of a molecule's binding by dispersion, stays the hybrid's. As a test of the cut, the change from r²SCAN+rVV10 to ωB97M-V in the barrier differs by 0.07 eV between cluster and slab, or 15% of that value.", "zero_point_terms": "They are harmonic, from the vibrations of 9 atoms at and around the reacting bonds, with all the others held. Each is for r²SCAN+rVV10's own states, and needn't suit a method whose value is between others.", "warnings": "The optimiser's points go through the program's interface for dynamics, which can warn of a trajectory's energy whenever the search jumps to an unrelated structure. A real change of electronic state at a given structure shows against its single point, and is then listed as a doubt."}, "known_errors": ["This sort of step hasn't been checked against measurements. Where 17 of our saddles' energies from the gas were set against experiments, mostly for small molecules on silicon and metals, r²SCAN+rVV10 was off by 0.38 eV on average (70% of their mean size), and too low in 16. On the same structures the error was 0.30 eV (55%) in rev-vdW-DF2, 0.28 eV (51%) in RPBE.", "In 94 random steps of this kind, a second search with two to four times the tries found a path more than 0.1 eV lower, or one with no barrier, in 6, where barriers averaged 1.0 eV. Six slower ones hadn't ended, and neither search can find a mechanism that wasn't among its routes.", "On our structures, mostly of non-metals, VASP's single points repeated 133 of r²SCAN+rVV10's barriers to 0.008 eV on average (1% of their mean size), and 159 reaction energies to 0.012 eV (1%). A finer k-mesh moved such values by under 0.01 eV on average (under 1%), and by 0.17 eV at most.", "Energies are electronic ones, extrapolated to no smearing, with no zero-point, thermal or entropy terms and no spin–orbit coupling. They hold for this slab and coverage, and the slab's size wasn't varied for this case."], "reacting_bonds": {"site_and_mechanism": "the two bonds swap partners", "bonds_to_form": ["P161–Ge11", "H162–Cl159"], "bonds_to_break": ["P161–H162", "Ge11–Cl159"]}, "outcome": "Two saddles were found on the path.", "values": [{"quantity": "barrier", "definition": "The energy of saddle 2 less that of the path's start. It's the path's largest rise from a minimum to a later saddle.", "eV": {"r²SCAN+rVV10": 0.45, "CCSD(T) on a cluster": 0.63, "HSE06-D3(BJ)": 0.44, "rev-vdW-DF2": 0.48, "RPBE": 0.8, "ωB97M-V": 0.68}, "agreement": "The slab's 4 methods with dispersion span 0.24 eV, or 53% of r²SCAN+rVV10's value.", "zero_point_term_to_add_eV": {"r²SCAN+rVV10": -0.09}}, {"quantity": "saddle's energy from the gas", "definition": "The energy of saddle 2 less that of the reactants apart. It's negative where the saddle lies below the gas's level.", "eV": {"r²SCAN+rVV10": 0.32, "CCSD(T) on a cluster": 0.46, "HSE06-D3(BJ)": 0.25, "rev-vdW-DF2": 0.36, "RPBE": 1.24, "ωB97M-V": 0.48}, "agreement": "The slab's 4 methods with dispersion agree on the sign, and span 0.23 eV, or 72% of r²SCAN+rVV10's value. RPBE, without dispersion, has the same sign as r²SCAN+rVV10.", "zero_point_term_to_add_eV": {"r²SCAN+rVV10": -0.02}}, {"quantity": "reverse barrier", "definition": "The energy of saddle 2 less that of the path's end. It's the largest such rise on the way back from the path's end.", "eV": {"r²SCAN+rVV10": 0.28, "CCSD(T) on a cluster": 0.53, "HSE06-D3(BJ)": 0.3, "rev-vdW-DF2": 0.28, "RPBE": 0.33, "ωB97M-V": 0.51}, "agreement": "The slab's 4 methods with dispersion span 0.23 eV, or 82% of r²SCAN+rVV10's value.", "zero_point_term_to_add_eV": {"r²SCAN+rVV10": -0.07}}, {"quantity": "largest rise", "definition": "Each method's own largest rise from one state to a later one, between the reactants and the products, among the states that it calculated. In r²SCAN+rVV10 it's from the path's start to saddle 2.", "eV": {"r²SCAN+rVV10": 0.45, "CCSD(T) on a cluster": 0.63, "HSE06-D3(BJ)": 0.44, "rev-vdW-DF2": 0.48, "RPBE": 1.24, "ωB97M-V": 0.68}, "agreement": "The slab's 4 methods with dispersion span 0.24 eV, or 53% of r²SCAN+rVV10's value.", "zero_point_term_to_add_eV": {"r²SCAN+rVV10": -0.09}}, {"quantity": "adsorption energy", "definition": "The energy of the path's start less that of the reactants apart. It's negative where the gas binds, before it reacts. Only places near the reacting sites were searched.", "eV": {"r²SCAN+rVV10": -0.14, "CCSD(T) on a cluster": -0.17, "HSE06-D3(BJ)": -0.19, "rev-vdW-DF2": -0.12, "RPBE": 0.44, "ωB97M-V": -0.19}, "agreement": "The slab's 4 methods with dispersion agree on the sign, and span 0.07 eV, or 50% of r²SCAN+rVV10's value. RPBE, without dispersion, has the opposite sign to r²SCAN+rVV10.", "zero_point_term_to_add_eV": {"r²SCAN+rVV10": 0.07}}, {"quantity": "reaction energy", "definition": "The energy of the products apart less that of the reactants apart. It's negative where the step releases energy. The surface after was relaxed from this path's end, and may not be in its lowest form.", "eV": {"r²SCAN+rVV10": 0.13, "CCSD(T) on a cluster": 0.03, "HSE06-D3(BJ)": 0.03, "rev-vdW-DF2": 0.12, "RPBE": 0.23, "ωB97M-V": 0.09}, "agreement": "The slab's 4 methods with dispersion agree on the sign, and span 0.10 eV, or 77% of r²SCAN+rVV10's value. RPBE, without dispersion, has the same sign as r²SCAN+rVV10.", "zero_point_term_to_add_eV": {"r²SCAN+rVV10": -0.01}}, {"quantity": "reaction energy before anything leaves", "definition": "The energy of the path's end less that of the reactants apart.", "eV": {"r²SCAN+rVV10": 0.03, "CCSD(T) on a cluster": -0.07, "HSE06-D3(BJ)": -0.06, "rev-vdW-DF2": 0.08, "RPBE": 0.91, "ωB97M-V": -0.03}, "agreement": "The slab's 4 methods with dispersion disagree on the sign, and span 0.14 eV. CCSD(T) on a cluster has the opposite sign to r²SCAN+rVV10.", "zero_point_term_to_add_eV": {"r²SCAN+rVV10": 0.05}}, {"quantity": "desorption energy of what leaves", "definition": "The energy of the products apart less that of the path's end. It includes the surface's relaxation afterwards, and no barrier to it was searched for.", "eV": {"r²SCAN+rVV10": 0.1, "CCSD(T) on a cluster": 0.1, "HSE06-D3(BJ)": 0.08, "rev-vdW-DF2": 0.04, "RPBE": -0.67, "ωB97M-V": 0.12}, "agreement": "The slab's 4 methods with dispersion agree on the sign, and span 0.08 eV. RPBE, without dispersion, has the opposite sign to r²SCAN+rVV10.", "zero_point_term_to_add_eV": {"r²SCAN+rVV10": -0.06}}], "rate_constants": {"about": "log₁₀ of rates in s⁻¹ over one saddle at one site, by harmonic transition-state theory. Each takes its method's energies, and r²SCAN+rVV10's quantum vibrations of the atoms that the zero-point terms cover, with those under 50 cm⁻¹ raised to that. The spread is that of the methods with dispersion. It isn't the whole error, since tunnelling, other paths, anharmonic motion and the other atoms' entropy are left out. None is given where a barrier is too low for the theory, or from a molecule that the method binds by under 3kT. They haven't been checked against measurements, and aren't rates of growth or etching.", "tables": [{"of": "From the gas over saddle 2. It's for a free site and an ideal gas at 1 Torr, and holds while adsorbed molecules mostly desorb again. None is given where they would mostly fill the site.", "rates": [{"celsius": 300, "log10_per_second": {"r²SCAN+rVV10": -0.8, "CCSD(T) on a cluster": -2.0, "HSE06-D3(BJ)": -0.2, "rev-vdW-DF2": -1.1, "RPBE": -8.9, "ωB97M-V": -2.2}, "spread_in_decades": 2.0}, {"celsius": 400, "log10_per_second": {"r²SCAN+rVV10": -0.3, "CCSD(T) on a cluster": -1.4, "HSE06-D3(BJ)": 0.2, "rev-vdW-DF2": -0.6, "RPBE": -7.2, "ωB97M-V": -1.5}, "spread_in_decades": 1.7}, {"celsius": 500, "log10_per_second": {"r²SCAN+rVV10": 0.1, "CCSD(T) on a cluster": -0.9, "HSE06-D3(BJ)": 0.5, "rev-vdW-DF2": -0.2, "RPBE": -5.9, "ωB97M-V": -1.0}, "spread_in_decades": 1.5}]}]}, "notes": ["Where two minima follow each other on the path, the saddle between them wasn't located. They can differ in conformation or in bonding."], "states": {"about": "All of these are r²SCAN+rVV10's, unless a key names another method. An atom's number is its place in the cell, and a bonded neighbour is any atom within about 1.3 times the sum of the covalent radii, which at a saddle can be a mere contact. Energies count from the surface before the step, with any arriving gas far away. An imaginary wavenumber is from DFT's curvature along a direction that the optimiser's model gave, so its size is a lower limit. Stiff vibrations are the harmonic ones above 1300 cm⁻¹, of the atoms around the reacting bonds alone. Bader's charges are left out where their basins were doubtful, and on a slab with covalent bonds between like atoms, where their signs can mislead. Löwdin's are on another scale, and are too positive by the electrons that their orbitals miss, as their mean shows. A slab's gap and edges are those of the whole thin slab at its k-points, surface states and underside included, so they aren't the material's own. Those points omit Γ, so they can overstate even the slab's gap, and serve only to compare states. Where a molecule has no bound empty level, its LUMO is a state of its box. The dipole is the whole cell's, and is positive where its positive end is on top.", "in_order": [{"state": "the surface before the step", "is": "a minimum", "lengths_Å": {"Ge11–Cl159": 2.15}, "bonded_neighbours_Å": {"Ge11": "Cl159 2.15, Ge23 2.45, Ge27 2.45, Ge12 2.52", "Cl159": "Ge11 2.15"}, "loewdin_charges_e": {"Ge11": 0.32, "Cl159": -0.19, "mean of all atoms": 0.03}, "gap_eV": {"r²SCAN+rVV10": 1.75, "HSE06-D3(BJ)": 2.15}, "band_edges_from_the_vacuum_eV": {"r²SCAN+rVV10": {"highest_filled": -6.6, "lowest_empty": -4.85}, "HSE06-D3(BJ)": {"highest_filled": -6.86, "lowest_empty": -4.71}}, "dipole_e_Å": -2.05}, {"state": "the arriving gas", "is": "a molecule of PH₃", "lengths_Å": {"P161–H162": 1.42}, "stiff_vibrations_per_cm": [2395, 2403, 2405], "bonded_neighbours_Å": {"P161": "H162 1.42, H163 1.42, H164 1.42", "H162": "P161 1.42"}, "loewdin_charges_e": {"P161": 0.06, "H162": 0.04, "mean of all atoms": 0.05}, "homo_lumo_gap_eV": {"r²SCAN+rVV10": 6.77, "HSE06-D3(BJ)": 6.92}}, {"state": "the path's start", "is": "a minimum", "energy_eV": -0.14, "lengths_Å": {"P161–Ge11": 3.78, "H162–Cl159": 3.37, "P161–H162": 1.42, "Ge11–Cl159": 2.16}, "stiff_vibrations_per_cm": [2411, 2424, 2425], "bonded_neighbours_Å": {"Ge11": "Cl159 2.16, Ge27 2.45, Ge23 2.46, Ge12 2.56", "Cl159": "Ge11 2.16", "P161": "H162 1.42, H163 1.42, H164 1.42", "H162": "P161 1.42"}, "loewdin_charges_e": {"Ge11": 0.32, "Cl159": -0.2, "P161": 0.06, "H162": 0.05, "mean of all atoms": 0.03}, "gap_eV": {"r²SCAN+rVV10": 1.74, "HSE06-D3(BJ)": 2.14}, "dipole_e_Å": -1.87}, {"state": "saddle 1", "is": "a saddle", "energy_eV": 0.06, "lengths_Å": {"P161–Ge11": 2.63, "H162–Cl159": 2.95, "P161–H162": 1.4, "Ge11–Cl159": 2.31}, "angles_deg": {"H162–P161–Ge11": 112, "Cl159–Ge11–P161": 77, "P161–H162–Cl159": 82, "Ge11–Cl159–H162": 80}, "imaginary_wavenumber_per_cm": 29, "stiff_vibrations_per_cm": [2452, 2482, 2511], "bonded_neighbours_Å": {"Ge11": "Cl159 2.31, Ge23 2.45, Ge27 2.49, Ge12 2.62, P161 2.63", "Cl159": "Ge11 2.31", "P161": "H162 1.40, H163 1.41, H164 1.41, Ge11 2.63", "H162": "P161 1.40"}, "loewdin_charges_e": {"Ge11": 0.28, "Cl159": -0.33, "P161": 0.35, "H162": 0.08, "mean of all atoms": 0.03}, "gap_eV": {"r²SCAN+rVV10": 1.54, "HSE06-D3(BJ)": 1.94}, "dipole_e_Å": -1.58}, {"state": "intermediate 1", "is": "a minimum", "energy_eV": -0.03, "lengths_Å": {"P161–Ge11": 2.36, "H162–Cl159": 2.89, "P161–H162": 1.4, "Ge11–Cl159": 2.84}}, {"state": "intermediate 2", "is": "a minimum", "energy_eV": -0.06, "lengths_Å": {"P161–Ge11": 2.36, "H162–Cl159": 2.87, "P161–H162": 1.4, "Ge11–Cl159": 3.3}, "other_bonds_since_the_reactants": "Ge23–Cl159 formed"}, {"state": "saddle 2", "is": "a saddle", "energy_eV": 0.32, "lengths_Å": {"P161–Ge11": 2.33, "H162–Cl159": 1.65, "P161–H162": 1.6, "Ge11–Cl159": 3.77}, "angles_deg": {"H162–P161–Ge11": 98, "Cl159–Ge11–P161": 57, "P161–H162–Cl159": 155, "Ge11–Cl159–H162": 50}, "imaginary_wavenumber_per_cm": 443, "stiff_vibrations_per_cm": [2442, 2472], "bonded_neighbours_Å": {"Ge11": "P161 2.33, Ge27 2.45, Ge23 2.45, Ge12 2.50", "Cl159": "H162 1.65", "P161": "H164 1.41, H163 1.41, H162 1.60, Ge11 2.33", "H162": "P161 1.60, Cl159 1.65"}, "loewdin_charges_e": {"Ge11": 0.06, "Cl159": -0.38, "P161": 0.32, "H162": 0.14, "mean of all atoms": 0.03}, "gap_eV": {"r²SCAN+rVV10": 1.74, "HSE06-D3(BJ)": 2.14}, "dipole_e_Å": -1.66}, {"state": "the path's end", "is": "a minimum", "energy_eV": 0.03, "lengths_Å": {"P161–Ge11": 2.33, "H162–Cl159": 1.31, "P161–H162": 3.36, "Ge11–Cl159": 3.72}, "stiff_vibrations_per_cm": [2361, 2379, 2486], "bonded_neighbours_Å": {"Ge11": "P161 2.33, Ge27 2.46, Ge23 2.46, Ge12 2.51", "Cl159": "H162 1.31", "P161": "H164 1.42, H163 1.42, Ge11 2.33", "H162": "Cl159 1.31"}, "loewdin_charges_e": {"Ge11": 0.12, "Cl159": -0.18, "P161": 0.07, "H162": 0.23, "mean of all atoms": 0.03}, "gap_eV": {"r²SCAN+rVV10": 1.75, "HSE06-D3(BJ)": 2.15}, "dipole_e_Å": -1.83}, {"state": "the surface after the step", "is": "a minimum", "lengths_Å": {"P161–Ge11": 2.32}, "stiff_vibrations_per_cm": [2378, 2388], "bonded_neighbours_Å": {"Ge11": "P161 2.32, Ge23 2.45, Ge27 2.46, Ge12 2.52", "P161": "H164 1.42, H163 1.42, Ge11 2.32"}, "loewdin_charges_e": {"Ge11": 0.11, "P161": 0.08, "mean of all atoms": 0.03}, "gap_eV": {"r²SCAN+rVV10": 1.75, "HSE06-D3(BJ)": 2.15}, "band_edges_from_the_vacuum_eV": {"r²SCAN+rVV10": {"highest_filled": -6.47, "lowest_empty": -4.72}, "HSE06-D3(BJ)": {"highest_filled": -6.73, "lowest_empty": -4.58}}, "dipole_e_Å": -1.86}, {"state": "the leaving gas", "is": "a molecule of HCl", "lengths_Å": {"H162–Cl159": 1.28}, "stiff_vibrations_per_cm": [2971], "bonded_neighbours_Å": {"Cl159": "H162 1.28", "H162": "Cl159 1.28"}, "loewdin_charges_e": {"Cl159": -0.19, "H162": 0.28, "mean of all atoms": 0.05}, "homo_lumo_gap_eV": {"r²SCAN+rVV10": 7.77, "HSE06-D3(BJ)": 8.29}}]}, "structures": {"about": "Positions in Å of the reacting groups and the atoms that hold them, with the vacuum along +z. The slab is periodic in its plane, so two bonded atoms may be printed a cell apart. The minima and saddles are r²SCAN+rVV10's.", "the path's start": "Ge11 8.72 8.03 15.36; Ge12 11.28 8.03 15.36; Ge23 8.10 6.00 14.12; Ge27 8.11 10.00 14.04; Cl159 7.55 8.22 17.17; P161 9.93 6.39 18.54; H162 8.83 5.96 19.32; H163 10.02 7.67 19.14; H164 10.92 5.80 19.37", "saddle 1": "Ge11 8.59 7.95 15.46; Ge12 11.20 8.04 15.32; Ge23 8.09 5.99 14.08; Ge27 8.14 9.95 14.06; Cl159 6.55 8.40 16.45; P161 8.93 7.15 17.94; H162 7.75 6.66 18.51; H163 9.16 8.29 18.73; H164 9.91 6.27 18.43", "saddle 2": "Ge11 8.82 8.03 15.31; Ge12 11.32 8.00 15.28; Ge23 8.09 6.00 14.16; Ge27 8.10 10.00 14.06; Cl159 5.92 5.87 16.39; P161 8.05 7.94 17.51; H162 6.82 6.94 17.26; H163 7.90 9.25 17.98; H164 9.12 7.44 18.28", "the path's end": "Ge11 8.77 8.04 15.47; Ge12 11.28 8.01 15.30; Ge23 8.11 6.05 14.19; Ge27 8.12 9.96 14.09; Cl159 6.07 5.94 16.92; P161 8.16 8.34 17.70; H162 5.18 6.86 17.21; H163 9.32 9.13 17.93; H164 8.80 7.13 18.09"}, "run_times": ["relaxations with the learned potential PET-MAD and D3(BJ) (160 atoms): 22 s on 8 vCPUs (AMD EPYC).", "search for the step's paths with the learned potential PET-MAD and D3(BJ) (164 atoms): 2,347 s on 16 vCPUs (Intel Xeon).", "r²SCAN+rVV10 relaxation in our DFT code, with the learned potential PET-MAD choosing the steps, 4 runs (160 to 164 atoms): 152 to 537 s each on 16 vCPUs (AMD EPYC, Intel Xeon).", "r²SCAN+rVV10 single point in our DFT code, with a search for lower electronic states, 10 runs (160 to 164 atoms): 316 to 1,287 s each on 16 vCPUs (AMD EPYC, Intel Xeon, Intel Xeon 6975P-C).", "r²SCAN+rVV10 relaxation of a molecule in our DFT code, with the learned potential PET-MAD choosing the steps, 3 runs (2 to 4 atoms): 12 to 22 s each on 8 vCPUs (AMD EPYC, Intel Xeon).", "r²SCAN+rVV10 single point of a molecule in our DFT code, with a search for lower electronic states, 2 runs (2 to 4 atoms): 16 to 22 s each on 8 vCPUs (AMD EPYC, Intel Xeon).", "r²SCAN+rVV10 search for saddles and their ends in our DFT code, with the learned potential PET-MAD choosing the steps (164 atoms): 3,184 s on 16 vCPUs (AMD EPYC).", "rev-vdW-DF2 single point of a molecule in our DFT code, with a search for lower electronic states, 2 runs (2 to 4 atoms): 9 to 19 s each on 8 vCPUs (AMD EPYC, Intel Xeon).", "RPBE single point of a molecule in our DFT code, with a search for lower electronic states, 2 runs (2 to 4 atoms): 6 to 9 s each on 8 vCPUs (AMD EPYC, Intel Xeon).", "HSE06-D3(BJ) single point of a molecule in our DFT code, with a search for lower electronic states, 2 runs (2 to 4 atoms): 10 to 16 s each on 8 vCPUs (AMD EPYC, Intel Xeon).", "ωB97M-V single point of a molecule in our DFT code, with a search for lower electronic states, 2 runs (2 to 4 atoms): 29 to 42 s each on 8 vCPUs (AMD EPYC, Intel Xeon).", "rev-vdW-DF2 single point in our DFT code, with a search for lower electronic states (160 atoms): 282 s on 16 vCPUs (AMD EPYC).", "RPBE single point in our DFT code, with a search for lower electronic states (160 atoms): 252 s on 16 vCPUs (AMD EPYC).", "HSE06-D3(BJ) single point in our DFT code, with a search for lower electronic states (160 atoms): 41 s on one H200.", "ωB97M-V single point in our DFT code, with a search for lower electronic states (160 atoms): 140 s on one H200.", "rev-vdW-DF2 single points on 5 structures in our DFT code, with a search for lower electronic states (164 atoms): 2,599 s on 16 vCPUs (Intel Xeon).", "RPBE single points on 5 structures in our DFT code, with a search for lower electronic states (164 atoms): 1,024 s on 16 vCPUs (AMD EPYC).", "HSE06-D3(BJ) single points on 5 structures in our DFT code, with a search for lower electronic states (164 atoms): 213 s on one H100.", "ωB97M-V single points on 5 structures in our DFT code, with a search for lower electronic states (164 atoms): 689 s on one H100.", "r²SCAN+rVV10 force constants by finite differences in our DFT code, 6 runs (160 to 164 atoms): 1,117 to 7,879 s each on 16 vCPUs (AMD EPYC, Intel Xeon).", "r²SCAN+rVV10 force constants by finite differences in our DFT code, 2 runs (2 to 4 atoms): 33 to 36 s each on 8 vCPUs (AMD EPYC, Intel Xeon).", "single points of a molecule or a capped cluster in HSE06-D3(BJ), ωB97M-V, r²SCAN+rVV10, in a triple-zeta basis, in our DFT code, 8 runs (2 to 18 atoms): 3 to 38 s each on 8 vCPUs (AMD EPYC, AMD EPYC 9755).", "CCSD(T) of a molecule or a capped cluster in a triple-zeta basis, with MP2 in a quadruple-zeta one, in our DFT code, 6 runs (14 to 18 atoms): 57 to 339 s each on 16 vCPUs (AMD EPYC, AMD EPYC 9755).", "CCSD(T) of a molecule or a capped cluster in a triple-zeta basis, with MP2 in a quadruple-zeta one, in our DFT code, 2 runs (2 to 4 atoms): 3 to 4 s each on 8 vCPUs (AMD EPYC, AMD EPYC 9755)."]}